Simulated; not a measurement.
{"formula": "K2SnBr6", "space_group": "P2_1/c", "property": "spin–orbit splittings at the band edges", "method": {"name": "r²SCAN with spin–orbit coupling", "program": "dft", "known_error": "In our tests on 11 semiconductors with no atom heavier than tellurium, r²SCAN's split-off energies were typically 5% under the measured ones (in Carrier and Wei, arXiv:cond-mat/0403409), while its gaps are usually too narrow, and its spin splittings have had only one test against measurement (Sakano et al., arXiv:1205.3005)."}, "notes": ["The bands, and so the gap, were made self-consistent with spin–orbit coupling, with no atom moved.", "The crystal has an inversion, which with time reversal keeps every level twofold, so no band's spins are split.", "The remaining notes are on the crystal's structure and ground state.", "The gap of a halide in r²SCAN+rVV10 is typically 25 to 35% too narrow, by our tests."], "values": {"r²SCAN_gap_without_the_coupling_eV": 2.15, "r²SCAN_gap_with_the_coupling_eV": 2.09, "valence_top_at": "Γ", "conduction_bottom_at": "Γ", "valence_spin_splitting_meV": 0, "valence_spin_splitting_coefficient_α_eV_Å": 0, "conduction_spin_splitting_meV": 0, "conduction_spin_splitting_coefficient_α_eV_Å": 0}, "structure": {"cell": {"a": 7.323, "b": 7.514, "c": 12.715, "beta": 124.64}, "sites": [["K", "4e", 0.2707, 0.0627, 0.7513], ["Sn", "2a", 0, 0, 0], ["Br", "4e", 0.1777, 0.0023, 0.2458], ["Br", "4e", 0.2286, 0.7123, 0.0296], ["Br", "4e", 0.3253, 0.2001, 0.0362]], "relaxed_in": "r²SCAN+rVV10", "starting_structure": "a calculated one from the Materials Project"}, "ground_state": {"method": "r²SCAN+rVV10", "program": "dft", "energy_above_hull_meV_per_atom": 0, "magnetic_order": "none"}, "notes_on_the_results": {"notes": ["Without the coupling, neither edge is a threefold level that lies clear of the other bands, so no split-off energy is given."]}, "run_times": {"this_property": ["r²SCAN single point (18 atoms, 24 k-points): 14 s on 4 vCPUs (AMD EPYC).", "r²SCAN single point (18 atoms, 72 k-points): 12 s on 16 vCPUs (AMD EPYC).", "r²SCAN single point with band energies, 2 runs (18 atoms, 24 k-points): 11 s (bands at 25 k-points) and 12 s (bands at 53 k-points) on 16 vCPUs (AMD EPYC).", "r²SCAN+SOC single point with band energies (18 atoms, 24 k-points, with a search for the band edges over many further k-points): 29 s on 16 vCPUs (AMD EPYC).", "Together these used 18 vCPU-minutes."]}}